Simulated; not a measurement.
{"formula": "C14H28N2O12Zn", "space_group": "P-1", "property": "relaxed structure and formation energy", "method": {"name": "r²SCAN+rVV10", "program": "dft", "known_error": "On molecular and organic crystals with hydrogen in our tests, none with a Hubbard U, it put 14 formation energies 0.1 eV per atom below their measured enthalpies, and made volumes 5% too small, on average. Its competing phases and elements may have used one too. Put on one zero, their energies agreed within 0.13 meV per atom in nine of ten, but about one magnetic run in fifty ended in another state."}, "notes": ["The hull is built from a list of measured and predicted phases of these elements, in the same method. Most of those were relaxed by a learned potential and then loosely by DFT, which in a few left the potential's cell as it was.", "The formation energy leaves out zero-point energy, which matters with so much hydrogen.", "An organic compound can lie far above the hull and still keep, since its bonds change only over high barriers.", "The groups are judged by their atoms' distances, and leave out bonds to metals.", "A label such as H1 counts that element's sites, in the structure's order.", "The formation energy is relative to N₂ molecules, H₂ molecules, hcp Zn, graphite and O₂ molecules.", "Our list of phases has no other structure of this formula, so none was compared.", "The gap in r²SCAN+rVV10 is typically 20 to 30% too narrow, by our tests."], "values": {"formation_energy_eV_per_atom": -0.634, "energy_above_hull_meV_per_atom": 96, "cohesive_energy_eV_per_atom": 4.47, "band_gap_eV": 2.94, "gap_is_direct": false, "least_direct_gap_eV": 2.97, "density_g_per_cm3": 1.68, "volume_Å3_per_atom": 8.36, "magnetic_order": "none", "covalent_groups_of_non_metals_per_formula_unit": {"C10H8N2": 1, "H2O": 8, "C4H4O4": 1}, "dimensions_of_bonding": 1, "is_polar": false, "nearest_neighbours_Å": {"H–O": 0.98, "H–C": 1.08, "C–O": 1.26, "N–C": 1.34, "C–C": 1.38, "Zn–O": 2.07}, "neighbours": {"N": "2 C at 1.34 Å (118° apart) and 1 Zn at 2.11 Å", "H1, H2, H3, H4, H9 and H11": "1 C at 1.08 to 1.09 Å", "H5, H7, H8 and H10": "1 O at 0.98 to 1.00 Å, facing 1 O at 1.60 to 1.72 Å (O–H···O 175 to 179°)", "H6, H12, H13 and H14": "1 O at 0.98 Å, facing 1 O at 1.75 to 1.83 Å (O–H···O 164 to 175°)", "Zn": "4 O (2 at 2.07 and 2 at 2.17 Å) and 2 N at 2.11 Å [ZnO₄N₂ octahedron, angles 87 to 93°]", "C1": "3 C (2 at 1.40 and 1 at 1.48 Å)", "C2 and C5": "1 H at 1.08 to 1.09 Å, 1 N at 1.34 Å and 1 C at 1.38 Å (N–C–C 123°)", "C3 and C4": "1 H at 1.08 Å and 2 C at 1.38 to 1.40 Å (C–C–C 120°)", "C6": "2 O at 1.26 and 1.27 Å (124° apart) and 1 C at 1.51 Å", "C7": "2 H at 1.09 Å (105° apart) and 2 C at 1.50 and 1.51 Å (C–C–C 115°)", "O1 and O2": "2 H at 0.98 to 1.00 Å (106 to 108° apart) and 1 Zn at 2.07 to 2.17 Å", "O3 and O4": "1 C at 1.26 to 1.27 Å", "O5 and O6": "2 H at 0.98 to 1.00 Å (105 to 108° apart)"}, "lowest_mixture_of_other_formulas": [{"formula": "H2O", "space_group": "R-3", "share_of_atoms": 0.474, "formation_energy_eV_per_atom": -1.067, "structure_is_from": "the Materials Project"}, {"formula": "NH3·H2O", "space_group": "Pbca", "share_of_atoms": 0.246, "formation_energy_eV_per_atom": -0.675}, {"formula": "C", "share_of_atoms": 0.246}, {"formula": "ZnO", "space_group": "P6_3mc", "share_of_atoms": 0.035, "formation_energy_eV_per_atom": -1.665, "structure_is_from": "the Materials Project"}], "energy_above_that_mixture_meV_per_atom": 96}, "structure": {"cell": {"a": 6.859, "b": 7.723, "c": 9.69, "alpha": 79.41, "beta": 87.37, "gamma": 70.91}, "sites": [["N", "2i", 0.0409, 0.8051, 0.1882], ["H", "2i", 0.0652, -0.0183, 0.6981], ["H", "2i", 0.0945, 0.1822, 0.4771], ["H", "2i", 0.1145, 0.353, 0.3014], ["H", "2i", 0.1381, 0.5754, 0.0913], ["H", "2i", 0.2418, 0.1933, 0.0174], ["H", "2i", 0.2454, 0.0882, 0.1723], ["H", "2i", 0.3053, 0.7638, 0.8693], ["H", "2i", 0.3984, 0.816, 0.9984], ["H", "2i", 0.3597, 0.4049, 0.5877], ["H", "2i", 0.3742, 0.3827, 0.8411], ["H", "2i", 0.39, 0.6236, 0.3654], ["H", "2i", 0.4155, 0.9025, 0.4073], ["H", "2i", 0.4381, 0.1745, 0.812], ["H", "2i", 0.5069, 0.0552, 0.3343], ["Zn", "1a", 0, 0, 0], ["C", "2i", 0.0097, 0.5634, 0.4349], ["C", "2i", 0.022, 0.1308, 0.6926], ["C", "2i", 0.0391, 0.2453, 0.5684], ["C", "2i", 0.0756, 0.4981, 0.3096], ["C", "2i", 0.0893, 0.6224, 0.19], ["C", "2i", 0.3996, 0.6403, 0.6512], ["C", "2i", 0.4748, 0.476, 0.576], ["O", "2i", 0.1525, 0.1582, 0.0926], ["O", "2i", 0.2871, 0.8627, 0.9269], ["O", "2i", 0.3435, 0.6051, 0.7767], ["O", "2i", 0.3975, 0.7992, 0.5892], ["O", "2i", 0.3991, 0.2504, 0.8859], ["O", "2i", 0.4314, 0.9734, 0.3148]], "relaxed_in": "r²SCAN+rVV10", "before_relaxation": {"source": "a measured one from the Crystallography Open Database", "space_group": "P-1", "cell": {"a": 7.19, "b": 7.777, "c": 9.855, "alpha": 79.32, "beta": 87.89, "gamma": 71.41}, "sites": [["N", "2i", 0.025, 0.8099, 0.1907], ["H", "2i", 0.0741, 0.0034, 0.6927], ["H", "2i", 0.0901, 0.1966, 0.4907], ["H", "2i", 0.1052, 0.3781, 0.3099], ["H", "2i", 0.1224, 0.5825, 0.115], ["H", "2i", 0.219, 0.187, 0.031], ["H", "2i", 0.231, 0.077, 0.163], ["H", "2i", 0.277, 0.76, 0.892], ["H", "2i", 0.364, 0.806, 0.995], ["H", "2i", 0.375, 0.424, 0.583], ["H", "2i", 0.391, 0.351, 0.848], ["H", "2i", 0.412, 0.614, 0.366], ["H", "2i", 0.417, 0.925, 0.379], ["H", "2i", 0.434, 0.183, 0.833], ["H", "2i", 0.472, 0.068, 0.333], ["Zn", "1a", 0, 0, 0], ["C", "2i", 0.0057, 0.5648, 0.4356], ["C", "2i", 0.0366, 0.1296, 0.692], ["C", "2i", 0.0473, 0.2454, 0.5699], ["C", "2i", 0.0688, 0.5034, 0.3127], ["C", "2i", 0.0776, 0.6277, 0.1953], ["C", "2i", 0.4022, 0.6402, 0.6478], ["C", "2i", 0.4769, 0.4763, 0.5751], ["O", "2i", 0.1581, 0.1488, 0.0891], ["O", "2i", 0.2678, 0.8386, 0.9388], ["O", "2i", 0.3483, 0.6045, 0.77], ["O", "2i", 0.3991, 0.7965, 0.587], ["O", "2i", 0.4062, 0.2486, 0.8914], ["O", "2i", 0.4237, 0.983, 0.3139]]}}, "measured": ["Measured at 291 K: a = 7.190 Å, b = 7.777 Å, c = 9.855 Å, α = 79.32°, β = 87.89° and γ = 71.41° (Mao et al., Dalton Transactions, 2004; COD 7027882). The relaxed volume is 7.1% smaller. In the measured cell, the relaxed fractional coordinates put the farthest atom 0.30 Å from its measured place."], "notes_on_the_results": {"notes": ["DFT reaches this structure both by itself and after a learned potential has taken the relaxation's first steps. No distortion of lower symmetry was looked for, except any that an order of spins or orbitals brings, so the crystal may be unstable against one.", "Its volume ends 7% smaller than in the measured structure from which it began. The calculation leaves out thermal and zero-point expansion.", "The strongest bonds, judged by their lengths, form chains and separate C₄H₄O₄ and H₂O groups, and the shortest contact between those is H–O at 1.60 Å. Between atoms other than H it is O–O at 2.59 Å.", "No moments survive from a start with parallel spins.", "The band gap is indirect, from the zone-boundary point k = (0.5, 0, −0.5) to the zone-boundary point k = (0, 0.5, 0.5). The least direct gap lies at the zone-boundary point k = (0, 0.5, 0.5). Here k is in the reciprocal axes of the conventional cell."]}, "run_times": {"relaxation_and_ground_state": ["The learned potential PET-MAD, first guess at the structure, which DFT may not use (57 atoms): 39 s on 4 vCPUs (AMD EPYC).", "r²SCAN+rVV10 single point, 2 runs (57 atoms, 18 k-points, spin-polarised): 10 to 18 s each on 16 vCPUs (AMD EPYC).", "r²SCAN+rVV10 relaxation, 3 runs (57 atoms): from 22 s (18 k-points, 10 steps) to 37 s (18 k-points, 13 steps) on 16 vCPUs (AMD EPYC), summing to 82 s.", "r²SCAN+rVV10 single point with band energies, 3 runs (57 atoms, 24 k-points): from 13 s (bands at 15 k-points) to 24 s (bands at 107 k-points) on 16 vCPUs (AMD EPYC), summing to 60 s.", "Together these used 48 vCPU-minutes."]}}